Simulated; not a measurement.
{"formula": "Tm2Pd2In", "space_group": "P4/mbm", "property": "vacancy", "of": {"defect": "In vacancy", "ends_as": "Pd on In's site beside a vacancy of Pd", "charge": 0}, "method": {"name": "r²SCAN supercell, relaxed in a fixed cell", "program": "our DFT code", "known_error": "In 25 pure metals the vacancy's energy was 0.3 eV from the measured one on average and up to 1.1 eV off; no alloy or metallic compound was checked, and of magnetic compounds only two oxides, whose O vacancies were 0.3 and 0.9 eV too high."}, "notes": ["It is in a supercell of 60 atoms that repeats every 10.8 Å.", "The 4f electrons of Tm are held in the core, so their moments are left out, and their number can't change beside a vacancy.", "In the compound the chemical potential of In is at most its element's, and wherever it is lower, the vacancy costs less by as much.", "The remaining notes are on the crystal's structure and ground state.", "Tm is calculated as trivalent, with its 4f electrons held in the core, so their moment and levels are left out. Its PAW file is pslibrary's, regenerated with an added f projector that was set by agreement with VASP."], "caution": "The crystal's structure or ground state is in some doubt; see the notes after the results.", "values": {"formation_energy_with_its_atom_put_in_its_element_eV": 2.06, "the_same_with_no_atom_moved_eV": 2.42, "element_as": "tetragonal In (space group I4/mmm)", "change_of_net_moment_without_4f_moments_muB": 0.0}, "structure": {"cell": {"a": 7.638, "c": 3.597}, "sites": [["Tm", "4g", 0.1727, 0.6727, 0], ["Pd", "4h", 0.3715, 0.8715, 0.5], ["In", "2b", 0, 0, 0.5]], "relaxed_in": "r²SCAN", "starting_structure": "a calculated one from the Materials Project"}, "ground_state": {"method": "r²SCAN", "program": "our DFT code", "energy_above_hull_meV_per_atom": 0, "magnetic_order_without_4f_moments": "none"}, "notes_on_the_results": {"notes": ["Relaxing moves the nearest atoms: 4 Pd by between 2.98 Å inwards and 0.05 Å outwards; 8 Tm by 0.10 Å inwards on average; 2 In by 0.06 Å outwards. One Pd atom moves into the empty site and leaves its own, so the defect is an antisite beside a vacancy of Pd. The distances that shorten by 0.4 Å or more, to under 3.6 Å, are 4 Pd–Tm from 5.68 to 3.25 Å, 2 Pd–Pd from 4.25 to 3.00 Å and 1 Pd–Pd from 6.00 to 3.04 Å.", "A learned potential (PET-OMat) gave DFT its first guess. It also pushed the atoms around this vacancy to look for other minima, and the lowest that it reached in that way led DFT to the form that counts. Such a search can miss a still lower one. Also relaxed: the same site from its first guess, 0.26 eV higher (its largest move is In's 0.11 Å). That comparison is only on the relaxation's coarser k-points.", "The remaining notes are on the crystal's structure and ground state.", "Learned potentials relaxed some other structures of this formula and put them higher, and DFT didn't calculate them, so one may still be lower."]}, "run_times": {"this_property": ["The learned potential PET-OMat, relaxations of a supercell with a vacancy (59 atoms, 1 defect position): 33 s on 16 vCPUs (AMD EPYC).", "Our DFT code, r²SCAN relaxation in a fixed cell, 3 runs (16 k-points, 4 steps): from 32 s to 71 s (both of those: 59 atoms) on 16 vCPUs (AMD EPYC), summing to 2.8 min.", "Our DFT code, r²SCAN single point, 6 runs (59 atoms): from 21 s (16 k-points) to 6.1 min (147 k-points) on 16 vCPUs (AMD EPYC), summing to 10 min.", "Our DFT code, r²SCAN single point, 2 runs (10 atoms): 11 s (96 k-points) and 33 s (882 k-points) on 4 vCPUs (AMD EPYC).", "Together these used 3.7 vCPU-hours.", "Its runs, timed or not, include those on the perfect crystal, but not any shared ones behind its element's energy."]}}